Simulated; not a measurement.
{"formula": "Sr2NiSn6", "space_group": "P-3m1", "property": "optical response and colour of a metal", "method": {"name": "r²SCAN", "program": "dft", "known_error": "In our tests on 21 metals, its reflectance near 633 nm missed the measured one by 4 percentage points in the median, but by 19 to 28 in copper, TiN and AuAl₂, and in an earlier test by 38 in VN."}, "notes": ["The spectrum is that of independent particles, without local fields or spin–orbit coupling. The free electrons' damping isn't calculated, but taken as 0.1 eV. The transitions between bands are smeared by 0.1 eV, and their lifetimes, which would smooth peaks and dips, are left out.", "A reflectance is a flat surface's at normal incidence, and the colour is that of its mirror reflection in daylight. They and ε are means over polarisations. The film is free-standing and has that mean ε, and the sunlight is AM1.5G. The sphere is far smaller than the wavelength, and a value for a range is a mean over photon energy. The dip is the lowest clear local minimum from 390 to 750 nm, and its place is only rough.", "The lowest plasmon is taken as the first energy at which ε₁ rises through zero with an ε₂ under 2, or under 5 if that zero is sharp. The strongest peak of energy loss can lie far higher. Over 8 eV ε₁ often grazes zero, so the plasmon can be many eV wide, and another zero could have counted. Its energy hasn't been tested against measurement.", "The remaining notes are on the crystal's structure and ground state.", "r²SCAN puts grey tin, the reference for Sn, about 0.1 eV per atom too far below white tin, the metal (against the real difference in Mehl et al., arXiv:2010.07168). So a metal's formation energy can be about 0.1 eV too high for each Sn atom, as our fit to measured intermetallics also finds, with a wide scatter. That changes its energy above the hull only where elemental Sn is a competing phase."], "values": {"unscreened_plasma_energy_of_free_electrons_eV": 4.54, "least_unscreened_plasma_energy_over_polarisations_eV": 4.03, "polarisation_of_plasmon_and_onset": "across c", "lowest_plasmon_eV": 12.8, "interband_onset_eV": null, "reflectance_percent": {"450 nm": 61, "550 nm": 61, "633 nm": 63, "650 nm": 63}, "permittivity_at_633_nm": {"ε1": -7.0, "ε2": 21}, "dip_in_reflectance": {"wavelength_nm": 400, "reflectance_percent": 57}, "interband_ε2": {"0.5 eV": 86, "0.75 eV": 55, "1 eV": 40, "1.25 eV": 35, "1.5 eV": 29, "2 eV": 20, "3 eV": 14, "5 eV": 5.6}, "plasmonic_quality_−ε1/ε2_at_633_nm": 0.34, "colour_CIELAB": {"L*": 83, "a*": 1, "b*": 1, "C*": 1}, "sunlight_absorbed_by_an_opaque_piece_percent": 35, "daylight_through_a_10_nm_film_percent": 21, "width_of_hyperbolic_range_eV": 0.0, "absorption_of_a_small_sphere_in_water_um2_per_um3": {"400 to 700 nm": 14, "700 to 1350 nm": 4.1}, "mean_interband_ε2_from_800_to_2500_nm": 47}, "structure": {"cell": {"a": 6.814, "c": 5.917}, "sites": [["Sr", "2d", "1/3", "2/3", 0.1772], ["Ni", "1a", 0, 0, 0], ["Sn", "6i", 0.1645, 0.8355, 0.7007]], "relaxed_in": "r²SCAN", "starting_structure": "a calculated one from the Alexandria database"}, "ground_state": {"method": "r²SCAN", "program": "dft", "energy_above_hull_meV_per_atom": 61, "magnetic_order": "none"}, "notes_on_the_results": {"notes": ["The free electrons' plasma energy is 4.54 eV (4.8 across c and 4.0 along c). The plasmon is given for light polarised across c, where the crystal conducts best. With the transitions between bands, the lowest plasmon lies at 12.80 eV, where that polarisation's ε₁ rises through zero and ε₂, with the free electrons' part, is 0.36.", "For light polarised across c, the ε₂ of the transitions between bands is already over 1 at 0.3 eV, the lowest energy that is looked at, so no onset is given. A clear window, in which it stays under 1 just above the plasmon, is looked for only where the plasmon lies under 5 eV.", "At 633 nm, by axis, ε is −13 + 21i across c and 5.6 + 20i along c. Depending on the polarisation, it reflects 69% across c and 50% along c, a contrast of 18 points by the unrounded values.", "The absorption of a small sphere of it in water has no strong, clear peak between 0.5 and 5 eV, but rises to 88 μm² per μm³ by 5 eV. The sphere's plasmon needs ε₁ near −3.5 and a small ε₂.", "From 1.05 eV to 2.50 eV, ε₁ is negative for one polarisation and positive for another. But to count as hyperbolic it has to be larger in size than ε₂ in both, and no such range is 0.05 eV wide. Within that stretch it comes nearest at 2.04 eV, where ε is −12 + 20i across c and 6.6 + 21i along c."]}, "run_times": {"this_property": ["r²SCAN single point with independent-particle optics (9 atoms, 384 k-points, 143 bands, k·p interpolation between the k-points): 1.9 min on 4 vCPUs (AMD EPYC)."]}}